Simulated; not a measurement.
{"formula": "MnO", "space_group": "Fm-3m", "property": "relaxed structure and ground state", "method": {"name": "revPBE+D3", "program": "dft", "in_general": "The crystal is relaxed with density functional theory in a plane-wave PAW code, using revPBE+D3, with spin. That is revPBE, a GGA functional, with the D3(BJ) correction for dispersion forces. DFT starts from a learned potential's guess (PET-MAD or PET-OMat) where that lies near the starting structure, and from the starting structure too where the guess goes far. A few collinear magnetic orders are tried wherever a moment survives, and the relaxation keeps the starting symmetry unless such an order lowers it. All this is at 0 K, for perfectly ordered crystals, without zero-point energy, spin–orbit coupling or a Hubbard U."}, "caution": "Some of these results are doubtful; see the notes after them.", "values": {"volume_Å3_per_atom": 11.06, "density_g_per_cm3": 5.32, "formation_energy_eV_per_atom": -1.487, "band_gap_eV": 0.89, "least_direct_gap_eV": 1.56, "magnetic_order": "antiferromagnetic", "net_spin_moment_μB_per_formula_unit": 0.0, "largest_atomic_spin_moment_μB": 4.08}, "structure": {"cell": {"a": 4.457}, "sites": [["Mn", "4a", 0, 0, 0], ["O", "4b", 0.5, 0.5, 0.5]], "relaxed_in": "revPBE+D3", "starting_structure": "a measured one from the Crystallography Open Database", "before_relaxation": {"space_group": "Fm-3m", "cell": {"a": 4.446}, "sites": [["Mn", "4a", 0, 0, 0], ["O", "4b", 0.5, 0.5, 0.5]]}}, "measured": ["Measured at an unlisted temperature: a = 4.446 Å (Zhang, Physics and Chemistry of Minerals, 1999; COD 9006658). The relaxed volume is 0.7% larger."], "notes_on_the_results": {"notes": ["Relaxed MnO: space group Fm-3m, 2 atoms in the primitive cell, 11.06 Å³ per atom, 5.32 g/cm³", "Neighbours: Mn has 6 O at 2.23 Å [MnO₆ octahedron]. O has 6 Mn at 2.23 Å. The shortest Mn–Mn distance is 3.15 Å.", "Formation energy: −1.487 eV per atom, from antiferromagnetic γ-Mn (space group I4/mmm, not its usual form) and O₂ molecules.", "D3's coefficients for Mn aren't steady in this crystal. As its lengths go from 85% to 102%, their change moves D3's energy by 423 meV per atom, by the program s-dftd3. In our tests of HSE06+D3, crystals in which it moved by over 8 meV per atom typically came out 2% larger in volume than in r²SCAN+rVV10, and others 3% smaller. So this cell and its energy may be false.", "Magnetism: antiferromagnetic, with no net moment. Spins are opposed in half of the Mn–Mn pairs at 3.15 Å and in all at 4.46 Å. The spins form alternating (111) layers, 2.6 Å apart. The pairs that O bridges at over 140° are Mn–O–Mn at 4.46 Å (180°), all opposed. The moments within atomic spheres, whose radii are about 0.4 of each atom's shortest bond and so grow with it, are Mn ±4.08 μB.", "This is the lowest state found from six collinear starts. On the structure relaxed from parallel spins, rougher runs with fewer k-points give the states these energies in meV per Mn, by the share of Mn–Mn pairs that are opposed: this order (half at 3.15 Å and all at 4.45 Å), −151; 2/3 at 3.15 Å and 1/3 at 4.45 Å, −124; 2/3 at 3.15 Å and none at 4.45 Å, −86; 1/3 at 3.15 Å and 1/3 at 4.45 Å, −75; parallel, 0. With each relaxed and with the full k-points, this state lies 162 meV per Mn below parallel spins. The list leaves out further states, from −74 up. In the list, the states at −124, −86, −75 and 0 are metals.", "This order strains the crystal by up to 2.7%, which is averaged out in the structure above.", "Band gap (revPBE+D3): 0.89 eV, indirect. The least direct gap is 1.56 eV. That is in the zone of the magnetic cell, which is twice as large as the crystal's primitive cell and folds its bands."], "on_the_method": {"caveats": ["D3's coefficients for Mn aren't steady in this crystal. As its lengths go from 85% to 102%, their change moves D3's energy by 423 meV per atom, by the program s-dftd3. In our tests of HSE06+D3, crystals in which it moved by over 8 meV per atom typically came out 2% larger in volume than in r²SCAN+rVV10, and others 3% smaller. So this cell and its energy may be false.", "D3's coefficients change steeply with this crystal's size, which may have given it a false cell, energy, modulus or magnetic order."]}}, "run_times": {"this_calculation": ["revPBE+D3 single point, 10 runs (spin-polarised): from 1 s (2 atoms, 7×7×7 k-mesh) to 19 s (8 atoms, 256 k-points, light settings) on 4 vCPUs (Intel Xeon), summing to 48 s.", "revPBE+D3 relaxation, 3 runs (spin-polarised): from 22 s (4 atoms, 500 k-points, 11 steps) to 29 s (2 atoms, 21×21×21 k-mesh, 2 steps) on 4 vCPUs (Intel Xeon), summing to 79 s.", "revPBE+D3 single point with band energies, 2 runs (4 atoms, 864 k-points, spin-polarised): 3 s (bands at 13 k-points) and 5 s (bands at 300 k-points) on 4 vCPUs (Intel Xeon).", "s-dftd3, D3 dispersion energies at several volumes (2 atoms): 1 s on 4 vCPUs (AMD EPYC).", "Together these used 9.1 vCPU-minutes."]}}